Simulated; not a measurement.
{"formula": "RbAgCu2Cl4", "space_group": "I222", "property": "band gap", "method": {"name": "HSE06, without phonons or spin–orbit coupling, but for the values that name the coupling", "program": "dft", "known_error": "In our tests on 80 compounds of Cu or Ag, HSE06 missed the measured gap by 0.35 eV on average, and was usually too narrow."}, "notes": ["Coordinates of k are in the reciprocal axes of the conventional cell.", "The remaining notes are on the crystal's structure and ground state.", "r²SCAN binds monovalent Cu in halides too weakly against divalent Cu and the metal, by 0.3 to 0.5 eV for each Cu atom in our tests against measurement. So it makes the real CuCl, CuBr and CuI unstable, and halides with less Cu too stable."], "structure": {"cell": {"a": 6.64, "b": 7.596, "c": 7.908}, "sites": [["Rb", "2a", 0, 0, 0], ["Ag", "2c", 0, 0, 0.5], ["Cu", "4j", 0, 0.5, 0.1637], ["Cl", "8k", 0.2465, 0.3214, 0.8152]], "relaxed_in": "r²SCAN+rVV10", "starting_structure": "a calculated one from the Alexandria database"}, "values": {"band_gap_eV": 3.29, "gap_type": "indirect", "valence_top_at": "zone-boundary point k = (0, 0, 1)", "conduction_bottom_at": "Γ", "least_direct_gap_eV": 4.15, "least_direct_gap_at": "Γ", "band_gap_with_spin_orbit_eV": 3.28}, "ground_state": {"method": "r²SCAN+rVV10", "program": "dft", "energy_above_hull_meV_per_atom": 43, "band_gap_eV": 2.11, "magnetic_order": "none"}, "notes_on_the_results": {"notes": ["The gap with spin–orbit coupling is HSE06's, less the 0.01 eV that the coupling takes from the gap in r²SCAN on this structure."]}, "run_times": {"this_property": ["HSE06 single point with band energies (8 atoms, 45 k-points, bands at 5 k-points): 16 s on 16 vCPUs (AMD EPYC).", "r²SCAN single point, 2 runs (8 atoms): 15 s (192 k-points) and 16 s (45 k-points) on 4 vCPUs (Intel Xeon).", "r²SCAN single point with band energies, 2 runs (8 atoms, 45 k-points): 14 s (bands at 51 k-points) and 15 s (bands at 8 k-points) on 4 vCPUs (Intel Xeon).", "r²SCAN+SOC single point with band energies (8 atoms, 45 k-points, with a search for the band edges over many further k-points): 46 s on 16 vCPUs (Intel Xeon).", "Together these used 21 vCPU-minutes.", "Of these, the runs added for a study of the band edges with spin–orbit coupling (methods run: r²SCAN, r²SCAN+SOC) used 16 vCPU-minutes.", "A calculation may also rest on runs that weren't added for it."]}}